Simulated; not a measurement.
{"material": "amorphous Si₀.₆Nb₀.₄O₂.₂ on GaN", "family": "amorphous insulators on GaN and silicon carbide", "design": {"channel": "GaN", "host": "Si", "guest": "Nb", "share": 0.4, "nitrogen": 0}, "what": "one cell of amorphous Si₀.₆Nb₀.₄O₂.₂", "formula": "Nb14O77Si21", "method": "Quenched from the melt with the learned potential PET-MAD, which also gave the vibrations, and relaxed with its cell in r²SCAN (our DFT code). The gap with vibrations is from one snapshot, so its difference from the gap at rest is noisy. A gap is at Γ. It passes over one filled level for every 20 anions, and up to as many empty ones that are spread over fewer than ten atoms. The optical permittivity is from r²SCAN in VASP.", "check_against_measurements": {"summary": "Barriers for holes were compared with 18 photoemission values from three groups, mostly of simple oxides on GaN. A change of insulator within one group's values was 0.63 eV off, against 1.03 eV for predicting no change, but among the metal oxides alone it was hardly better than predicting no change. Barriers for electrons failed the same check (1.6 eV off, no better than no change), and oxynitrides, the interface's own dipole and the other properties are unchecked.", "properties": {"barrier for holes": {"bar": "missed, with an error in a change of 0.63 eV, where 0.5 was allowed and predicting no change gives 1.03", "least_change_taken_as_resolved": "0.65 eV"}}, "failed": {"barrier for electrons": "an error in a change of 1.63 eV, against a bar of 0.50 and 1.60 for predicting no change"}}, "known_limit": "Against 12 measured cases on GaN and SiC, ten of this method's conduction edges were within about 0.8 eV, as often high as low. MgO's was about 3 eV too low, and that of an oxide of Al and Ti 1.5 eV too high. So a change in the barrier for electrons between insulators was no better than predicting none.", "caveats": ["By our own rule, a cell is partly crystallised if its cations' strongest Bragg peak is over half a perfect crystal's. Glassy ones have 0.15 to 0.4 of it, and some lie between.", "The hybrid's gaps of these glasses can miss those of real films by about 2 eV either way. Silica's is 9.9 eV against a measured 8.9 (Afanas'ev and Stesmans, 2000), and MgO's barriers on GaN are 2.3 eV for holes and 0.1 for electrons, against a measured 1.2 and 2.8 (Supardan and colleagues, 2019)."], "quench_ps": 13.8, "partly_crystallised": false, "density_g_cm3": 2.903, "optical_permittivity_zz": 2.801, "gap_ev": {"r2scan": 3.586, "hse06": 4.654, "dielectric_dependent_pbe0": 6.45, "dielectric_dependent_pbe0_with_vibrations": 6.127}, "cations": {"Nb": {"anions_around": 5.357, "median_bond_angstrom": 1.947}, "Si": {"anions_around": 4.048, "median_bond_angstrom": 1.617}}, "largest_force_left_ev_angstrom": 0.043, "structure_from_learned_potential": {"lattice_angstrom": [[12.129, 0.0, 0.0], [0.0, 12.129, 0.0], [0.0, 0.0, 12.129]], "sites_fractional": [["O", 0.5188, 0.2395, 0.8419], ["Nb", 0.9004, 0.9105, 0.5714], ["Nb", 0.2871, 0.9377, 0.0556], ["Nb", 0.8743, 0.6152, 0.5214], ["Si", 0.5619, 0.9207, 0.9866], ["O", 0.4059, 0.5219, 0.6318], ["O", 0.7242, 0.1898, 0.8772], ["O", 0.1641, 0.9563, 0.9744], ["Si", 0.1441, 0.684, 0.0534], ["O", 0.0855, 0.4207, 0.3273], ["O", 0.4725, 0.6612, 0.9798], ["O", 0.9954, 0.2094, 0.0714], ["Si", 0.9179, 0.7934, 0.0088], ["O", 0.088, 0.7262, 0.7377], ["O", 0.5038, 0.4711, 0.4419], ["O", 0.2669, 0.2926, 0.173], ["O", 0.705, 0.754, 0.2499], ["O", 0.9468, 0.8933, 0.9247], ["O", 0.9464, 0.9723, 0.7135], ["Nb", 0.3806, 0.6718, 0.6509], ["Si", 0.4857, 0.0171, 0.4541], ["Si", 0.646, 0.9744, 0.6494], ["Nb", 0.7325, 0.5989, 0.2217], ["Nb", 0.6544, 0.2125, 0.3807], ["O", 0.6706, 0.2655, 0.2427], ["O", 0.8585, 0.623, 0.3774], ["O", 0.4645, 0.278, 0.3711], ["O", 0.7879, 0.488, 0.8888], ["O", 0.9018, 0.291, 0.2404], ["Nb", 0.1919, 0.3284, 0.3143], ["O", 0.844, 0.7652, 0.569], ["Si", 0.3, 0.7187, 0.2267], ["O", 0.3006, 0.7377, 0.3587], ["O", 0.3146, 0.6028, 0.8237], ["O", 0.3166, 0.0746, 0.1176], ["O", 0.7647, 0.994, 0.5926], ["Si", 0.7244, 0.8634, 0.1772], ["O", 0.0512, 0.8628, 0.5639], ["O", 0.4393, 0.7439, 0.5267], ["O", 0.3996, 0.2372, 0.014], ["Si", 0.9889, 0.192, 0.2027], ["O", 0.754, 0.9595, 0.264], ["Si", 0.8226, 0.6091, 0.8495], ["Si", 0.7153, 0.3884, 0.6077], ["O", 0.6537, 0.852, 0.7001], ["O", 0.4876, 0.4386, 0.2138], ["O", 0.5943, 0.433, 0.6399], ["O", 0.5136, 0.4194, 0.977], ["Si", 0.6244, 0.7629, 0.7928], ["Si", 0.0452, 0.6019, 0.7116], ["O", 0.3358, 0.3734, 0.8549], ["O", 0.0432, 0.1297, 0.8674], ["O", 0.9085, 0.9637, 0.4238], ["O", 0.4258, 0.8937, 0.9777], ["O", 0.3136, 0.4359, 0.3412], ["Si", 0.4814, 0.4326, 0.5695], ["O", 0.9397, 0.2952, 0.8925], ["O", 0.7873, 0.1351, 0.3848], ["O", 0.8647, 0.688, 0.9479], ["O", 0.1627, 0.9477, 0.7478], ["O", 0.3197, 0.5014, 0.0287], ["O", 0.2696, 0.8776, 0.5282], ["O", 0.4209, 0.3136, 0.5745], ["O", 0.246, 0.7561, 0.9897], ["O", 0.6255, 0.5837, 0.1204], ["O", 0.7065, 0.4662, 0.2946], ["O", 0.033, 0.7571, 0.0651], ["Nb", 0.787, 0.3711, 0.1818], ["Si", 0.3767, 0.2368, 0.4741], ["Si", 0.4425, 0.4132, 0.3351], ["O", 0.0994, 0.1985, 0.2708], ["O", 0.6115, 0.0686, 0.7367], ["O", 0.1253, 0.5079, 0.7612], ["O", 0.4286, 0.9162, 0.3892], ["O", 0.7173, 0.6689, 0.7926], ["O", 0.9289, 0.0753, 0.2306], ["Nb", 0.1789, 0.8263, 0.6479], ["Si", 0.4427, 0.3207, 0.9195], ["Si", 0.8475, 0.0306, 0.3248], ["O", 0.9177, 0.5953, 0.7562], ["O", 0.6156, 0.9022, 0.1074], ["O", 0.6207, 0.8321, 0.9071], ["O", 0.2495, 0.2524, 0.4461], ["O", 0.5743, 0.0471, 0.9472], ["O", 0.5705, 0.0824, 0.3737], ["O", 0.7603, 0.333, 0.0397], ["O", 0.7755, 0.3396, 0.7149], ["O", 0.0184, 0.5898, 0.5764], ["O", 0.5041, 0.7092, 0.7679], ["O", 0.3231, 0.8016, 0.7474], ["Si", 0.0645, 0.234, 0.9581], ["Nb", 0.7989, 0.3294, 0.8761], ["Nb", 0.0421, 0.9823, 0.8383], ["Si", 0.3574, 0.8187, 0.4466], ["O", 0.8289, 0.8394, 0.0965], ["O", 0.2929, 0.8489, 0.1808], ["O", 0.8433, 0.5191, 0.1471], ["O", 0.6904, 0.2999, 0.5066], ["O", 0.7851, 0.4942, 0.5604], ["O", 0.1879, 0.664, 0.1777], ["Nb", 0.3692, 0.7244, 0.8913], ["Nb", 0.4589, 0.53, 0.0843], ["O", 0.3998, 0.1084, 0.4978], ["O", 0.5515, 0.9683, 0.5571], ["Nb", 0.2132, 0.4705, 0.8931], ["O", 0.4041, 0.6493, 0.1869], ["Si", 0.6048, 0.137, 0.8515], ["Si", 0.2881, 0.2046, 0.078], ["O", 0.1872, 0.1839, 0.9958], ["O", 0.1261, 0.5794, 0.9759], ["O", 0.1203, 0.3585, 0.936], ["O", 0.2394, 0.6769, 0.6]]}, "structure_after_r2scan": {"lattice_angstrom": [[12.169, 0.061, -0.351], [0.061, 12.186, -0.159], [-0.351, -0.159, 12.058]], "sites_fractional": [["O", 0.5105, 0.233, 0.8444], ["Nb", 0.8935, 0.9099, 0.574], ["Nb", 0.2944, 0.9334, 0.0555], ["Nb", 0.8694, 0.615, 0.5282], ["Si", 0.5637, 0.9214, 0.9841], ["O", 0.4085, 0.5218, 0.6298], ["O", 0.7202, 0.1941, 0.8754], ["O", 0.1668, 0.9574, 0.9712], ["Si", 0.1461, 0.6885, 0.0449], ["O", 0.0876, 0.4346, 0.2983], ["O", 0.4744, 0.658, 0.9838], ["O", 0.0002, 0.2037, 0.0778], ["Si", 0.9222, 0.8023, 0.0032], ["O", 0.0972, 0.7176, 0.7406], ["O", 0.5085, 0.4724, 0.4461], ["O", 0.2752, 0.2866, 0.1804], ["O", 0.7274, 0.7553, 0.2355], ["O", 0.9483, 0.8953, 0.9145], ["O", 0.9484, 0.9751, 0.7079], ["Nb", 0.3798, 0.6717, 0.6435], ["Si", 0.4758, 0.0218, 0.4481], ["Si", 0.6359, 0.968, 0.6488], ["Nb", 0.7423, 0.5967, 0.2265], ["Nb", 0.6486, 0.2108, 0.3771], ["O", 0.6647, 0.2623, 0.2399], ["O", 0.8492, 0.6214, 0.3817], ["O", 0.4605, 0.2824, 0.3685], ["O", 0.7956, 0.4904, 0.8858], ["O", 0.8994, 0.2905, 0.2419], ["Nb", 0.1949, 0.3427, 0.3086], ["O", 0.8368, 0.7627, 0.5749], ["Si", 0.3034, 0.7177, 0.2258], ["O", 0.2949, 0.7386, 0.3573], ["O", 0.3096, 0.5931, 0.8236], ["O", 0.3252, 0.0702, 0.12], ["O", 0.7526, 0.9797, 0.5932], ["Si", 0.7369, 0.8676, 0.1705], ["O", 0.0411, 0.8438, 0.5632], ["O", 0.4369, 0.7485, 0.5274], ["O", 0.4012, 0.233, 0.019], ["Si", 0.9916, 0.1946, 0.2099], ["O", 0.763, 0.9625, 0.2629], ["Si", 0.8254, 0.6111, 0.8471], ["Si", 0.7187, 0.3888, 0.6081], ["O", 0.6354, 0.8466, 0.6971], ["O", 0.4895, 0.4384, 0.216], ["O", 0.6034, 0.4394, 0.6471], ["O", 0.5079, 0.415, 0.9814], ["Si", 0.6199, 0.7589, 0.7914], ["Si", 0.0454, 0.5971, 0.7149], ["O", 0.3272, 0.3635, 0.8574], ["O", 0.043, 0.1304, 0.8685], ["O", 0.9109, 0.9728, 0.4339], ["O", 0.4283, 0.8952, 0.9777], ["O", 0.3167, 0.4504, 0.3354], ["Si", 0.4893, 0.4352, 0.573], ["O", 0.9379, 0.2929, 0.9033], ["O", 0.7845, 0.1386, 0.3872], ["O", 0.8677, 0.6924, 0.9479], ["O", 0.1598, 0.9428, 0.7463], ["O", 0.3173, 0.5036, 0.0279], ["O", 0.2617, 0.8754, 0.5307], ["O", 0.4371, 0.3137, 0.5764], ["O", 0.2474, 0.7568, 0.9852], ["O", 0.6243, 0.5788, 0.1277], ["O", 0.7118, 0.4633, 0.2965], ["O", 0.0404, 0.7681, 0.0605], ["Nb", 0.7794, 0.3669, 0.184], ["Si", 0.378, 0.2461, 0.4721], ["Si", 0.4434, 0.4178, 0.335], ["O", 0.1036, 0.2088, 0.2809], ["O", 0.6097, 0.0657, 0.7361], ["O", 0.1194, 0.4963, 0.7613], ["O", 0.4124, 0.9193, 0.3872], ["O", 0.7173, 0.6691, 0.7884], ["O", 0.9356, 0.0802, 0.2431], ["Nb", 0.1724, 0.8192, 0.6449], ["Si", 0.4374, 0.3137, 0.9233], ["Si", 0.8521, 0.0375, 0.3303], ["O", 0.9181, 0.6002, 0.7549], ["O", 0.6216, 0.9049, 0.1059], ["O", 0.6204, 0.8302, 0.9063], ["O", 0.2523, 0.2785, 0.4505], ["O", 0.5778, 0.0457, 0.9449], ["O", 0.5633, 0.0816, 0.3724], ["O", 0.7523, 0.338, 0.0365], ["O", 0.7825, 0.3346, 0.7135], ["O", 0.0151, 0.5845, 0.5779], ["O", 0.5018, 0.699, 0.7708], ["O", 0.3242, 0.7937, 0.7471], ["Si", 0.0642, 0.2332, 0.966], ["Nb", 0.7985, 0.3309, 0.877], ["Nb", 0.049, 0.9829, 0.8417], ["Si", 0.3497, 0.8227, 0.4483], ["O", 0.8378, 0.8558, 0.0882], ["O", 0.3011, 0.8466, 0.1791], ["O", 0.8424, 0.5134, 0.1507], ["O", 0.6852, 0.3016, 0.5046], ["O", 0.7861, 0.4923, 0.563], ["O", 0.1923, 0.6637, 0.1698], ["Nb", 0.3666, 0.7139, 0.8891], ["Nb", 0.4625, 0.5309, 0.0876], ["O", 0.3916, 0.1161, 0.4863], ["O", 0.5387, 0.9715, 0.5544], ["Nb", 0.2098, 0.4643, 0.898], ["O", 0.4087, 0.6487, 0.1923], ["Si", 0.6027, 0.1356, 0.8514], ["Si", 0.2944, 0.1999, 0.0827], ["O", 0.1884, 0.1809, 0.0011], ["O", 0.1216, 0.5842, 0.966], ["O", 0.1195, 0.3575, 0.9483], ["O", 0.2371, 0.6733, 0.5907]]}, "run_times": ["r²SCAN and HSE06 on the channel's crystal in our DFT code (4 atoms): 11 s on 16 vCPUs (Intel Xeon).", "melt, quench and vibrations of the glass with PET-MAD, 6 runs (112 atoms): 2,250 to 2,415 s each on 4 vCPUs (AMD EPYC).", "r²SCAN relaxation of the glass in our DFT code, 6 runs (112 atoms): 151 to 645 s each on 16 vCPUs (AMD EPYC, Intel Xeon).", "levels of the glass in our DFT code, once with HSE06 and twice with dielectric-dependent PBE0, 6 runs (112 atoms): 336 to 1,456 s each on 16 vCPUs (AMD EPYC, Intel Xeon).", "melt and quench of the insulator on the channel with PET-MAD, 10 runs (289 atoms): 721 to 1,954 s each on 16 vCPUs (AMD EPYC, Intel Xeon).", "r²SCAN relaxation of the stack in our DFT code, 10 runs (379 atoms): 291 to 763 s each on 16 vCPUs (AMD EPYC, Intel Xeon)."]}